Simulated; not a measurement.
{"formula": "ZnPdF6", "space_group": "R-3", "property": "orbital make-up of the electronic states", "method": {"name": "r²SCAN, with Löwdin's projections of the states", "program": "our DFT code", "known_error": "In our tests on 61 crystals, our DFT code and VASP agreed within 0.05 eV on a centre and 1 point on a share nine times in ten, but another choice of orbitals often changes a share by 10 to 60% of itself, and typically moves a centre by 0.1 eV, or by 0.3 for an early metal's d and 0.7 for a metal's p."}, "notes": ["Our DFT code projects the states on free atoms' orbitals, made orthogonal by Löwdin's method, and our own script averages over energy, so counts and shares are approximate.", "A shell's centre is the mean energy of the middle 80% of its filled states, over all its element's atoms, and its marks are the means around their 10% and 90% points. Its count includes its share of the bonds, so a formally empty shell has one too.", "What a shell has below the lowest energy that is counted, as in the 2s bands of N, O and F, is left out, so its count can be short.", "In our tests against measurement (in arXiv:1505.05245 and arXiv:2007.11150), r²SCAN put the d states of Zn and Cd 1.6 to 3.2 eV too high.", "Energies are from the valence-band top, and states are counted down to −12 eV, or −17 for Zn 3d. A shell may have gaps between its marks, so its centre is a mean and needn't be a level. Weight in a distant band can pull a mark far out, and the centre too.", "The shares of the highest filled and the lowest empty state are means over any states that are degenerate with them. Those within 0.3 eV can differ, since a flatter band nearby can outweigh that state.", "The rest of the states lies in shells that aren't named, such as most elements' outer s, or in no orbital, as between the atoms. Most metals' empty p shells aren't projected on, so their neighbours' counts and shares take in part of that weight.", "The remaining notes are on the crystal's structure and ground state.", "In our tests on compounds of Rh, Ir, Pd, Pt or Au with oxygen or a halogen, the gap in r²SCAN was typically 30 to 50% narrower than HSE06's, which may itself be too wide."], "values": {"filled_shells": {"Zn 3d": {"electrons_per_atom": 9.9, "centre_eV": -3.31, "lower_mark_eV": -5.0, "upper_mark_eV": -1.3}, "Pd 4d": {"electrons_per_atom": 7.5, "centre_eV": -3.31, "lower_mark_eV": -6.2, "upper_mark_eV": -0.3}, "F 2p": {"electrons_per_atom": 5.6, "centre_eV": -2.86, "lower_mark_eV": -5.5, "upper_mark_eV": -0.8}}, "shares_within_0.3_eV_of_the_valence_band_top_percent": {"F 2p": 56, "Pd 4d": 37, "Zn 3d": 5, "the rest": 2}, "shares_within_0.3_eV_of_the_conduction_band_bottom_percent": {"Pd 4d": 51, "F 2p": 41, "the rest": 7}, "shares_of_the_highest_filled_state_percent": {"F 2p": 58, "Pd 4d": 36, "Zn 3d": 4, "the rest": 1}, "shares_of_the_lowest_empty_state_percent": {"Pd 4d": 50, "F 2p": 39, "the rest": 10}}, "structure": {"cell": {"a": 4.953, "c": 13.65}, "sites": [["Zn", "3a", 0, 0, 0], ["Pd", "3b", 0, 0, 0.5], ["F", "18f", 0.0102, 0.3594, 0.2485]], "relaxed_in": "r²SCAN", "starting_structure": "a measured one from the Crystallography Open Database"}, "ground_state": {"method": "r²SCAN", "program": "our DFT code", "energy_above_hull_meV_per_atom": 0, "magnetic_order": "none"}, "run_times": {"this_property": ["Our DFT code, r²SCAN single point with density of states (8 atoms, 6×6×6 k-mesh, 14×14×14 k-mesh for the density of states): 10 s on 16 vCPUs (AMD EPYC)."]}}